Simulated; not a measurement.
{"material": "amorphous Ba₀.₇Al₀.₃O₁.₁₅ on 4H-SiC", "family": "amorphous insulators on GaN and silicon carbide", "design": {"channel": "4H-SiC", "host": "Ba", "guest": "Al", "share": 0.3, "nitrogen": 0}, "what": "one cell of amorphous Ba₀.₇Al₀.₃O₁.₁₅", "formula": "Al14Ba32O53", "method": "Quenched from the melt with the learned potential PET-MAD, which also gave the vibrations, and relaxed with its cell in r²SCAN (our DFT code). The gap with vibrations is from one snapshot, so its difference from the gap at rest is noisy. A gap is at Γ. It passes over one filled level for every 20 anions, and up to as many empty ones that are spread over fewer than ten atoms. Our DFT code is version 0.2.0, and VASP is version 6.6.1, in our patched build r10. PET-MAD gives forces in two ways, as the gradient of its energy and by a quicker direct prediction, which needn't agree with it. This cell was quenched with the gradient, and the glasses in the method's own check against measurements with the direct forces. The optical permittivity is from r²SCAN in VASP.", "check_against_measurements": {"summary": "Barriers for holes were compared with 18 photoemission values from three groups, mostly of simple oxides on GaN. A change of insulator within one group's values was 0.63 eV off, against 1.03 eV for predicting no change, but among the metal oxides alone it was hardly better than predicting no change. Barriers for electrons failed the same check (1.6 eV off, no better than no change), and oxynitrides, the interface's own dipole and the other properties are unchecked.", "properties": {"barrier for holes": {"bar": "missed, with an error in a change of 0.63 eV, where 0.5 was allowed and predicting no change gives 1.03", "least_change_taken_as_resolved": "0.65 eV"}}, "failed": {"barrier for electrons": "an error in a change of 1.63 eV, against a bar of 0.50 and 1.60 for predicting no change"}}, "known_limit": "Against 12 measured cases on GaN and SiC, ten of this method's conduction edges were within about 0.8 eV, as often high as low. MgO's was about 3 eV too low, and that of an oxide of Al and Ti 1.5 eV too high. So a change in the barrier for electrons between insulators was no better than predicting none.", "caveats": ["By our own rule, a cell is partly crystallised if its cations' strongest Bragg peak is over half a perfect crystal's. Glassy ones have 0.15 to 0.4 of it, and some lie between.", "The hybrid's gaps of these glasses can miss those of real films by about 2 eV either way. Silica's is 9.9 eV against a measured 8.9 (Afanas'ev and Stesmans, 2000), and MgO's barriers on GaN are 2.3 eV for holes and 0.1 for electrons, against a measured 1.2 and 2.8 (Supardan and colleagues, 2019)."], "quench_ps": 13.8, "partly_crystallised": false, "density_g_cm3": 4.657, "optical_permittivity_zz": 3.207, "gap_ev": {"r2scan": 2.764, "hse06": 3.647, "dielectric_dependent_pbe0": 4.861, "dielectric_dependent_pbe0_with_vibrations": 4.841}, "cations": {"Al": {"anions_around": 4.0, "median_bond_angstrom": 1.766}, "Ba": {"anions_around": 5.531, "median_bond_angstrom": 2.718}}, "largest_force_left_ev_angstrom": 0.025, "structure_from_learned_potential": {"lattice_angstrom": [[12.614, 0.0, 0.0], [0.0, 12.614, 0.0], [0.0, 0.0, 12.614]], "sites_fractional": [["O", 0.3644, 0.1723, 0.6905], ["Al", 0.5641, 0.0353, 0.3099], ["Ba", 0.3142, 0.0188, 0.8256], ["O", 0.726, 0.6335, 0.72], ["O", 0.6357, 0.116, 0.6817], ["Ba", 0.3758, 0.4263, 0.8776], ["O", 0.301, 0.5807, 0.2185], ["Al", 0.7604, 0.216, 0.0494], ["Ba", 0.3828, 0.0222, 0.5505], ["O", 0.5361, 0.5591, 0.2532], ["Ba", 0.9524, 0.5818, 0.0052], ["O", 0.1317, 0.6657, 0.7092], ["Ba", 0.232, 0.0718, 0.2718], ["O", 0.8402, 0.4853, 0.1654], ["O", 0.4401, 0.4947, 0.0592], ["Ba", 0.1828, 0.4153, 0.0999], ["O", 0.6309, 0.2512, 0.0247], ["O", 0.8972, 0.7071, 0.8542], ["Ba", 0.6446, 0.9186, 0.7492], ["O", 0.112, 0.2255, 0.5328], ["Ba", 0.1931, 0.2756, 0.7119], ["Ba", 0.9114, 0.5868, 0.3261], ["O", 0.0841, 0.8545, 0.9915], ["O", 0.7239, 0.5725, 0.935], ["Ba", 0.0268, 0.8385, 0.2653], ["O", 0.2196, 0.2777, 0.9266], ["Ba", 0.5477, 0.1787, 0.8528], ["O", 0.8155, 0.0915, 0.0291], ["Ba", 0.081, 0.0332, 0.5446], ["Ba", 0.8182, 0.0185, 0.2359], ["Al", 0.2699, 0.1797, 0.011], ["Ba", 0.2889, 0.5001, 0.502], ["O", 0.4005, 0.1359, 0.9907], ["O", 0.6056, 0.3533, 0.2822], ["O", 0.486, 0.4547, 0.46], ["O", 0.7918, 0.256, 0.1884], ["O", 0.3395, 0.6836, 0.5182], ["Ba", 0.9138, 0.6371, 0.6345], ["O", 0.6605, 0.1392, 0.3214], ["O", 0.7366, 0.8891, 0.5381], ["O", 0.2317, 0.9507, 0.4325], ["Ba", 0.6517, 0.4571, 0.0826], ["Al", 0.7738, 0.4204, 0.4856], ["O", 0.4388, 0.0752, 0.2655], ["Ba", 0.4671, 0.2492, 0.1631], ["Ba", 0.1444, 0.7724, 0.5246], ["Al", 0.76, 0.6781, 0.8492], ["O", 0.3209, 0.6329, 0.8479], ["Ba", 0.5245, 0.2962, 0.6005], ["Ba", 0.0201, 0.3333, 0.401], ["O", 0.1331, 0.497, 0.3566], ["Al", 0.4305, 0.5849, 0.1653], ["O", 0.5425, 0.3678, 0.7874], ["O", 0.5219, 0.8538, 0.6095], ["Ba", 0.7438, 0.1077, 0.5238], ["Ba", 0.7297, 0.4195, 0.7911], ["O", 0.9505, 0.8748, 0.6239], ["O", 0.2455, 0.4663, 0.7143], ["O", 0.8486, 0.3205, 0.0062], ["O", 0.1869, 0.0655, 0.9849], ["Ba", 0.0559, 0.8328, 0.7906], ["Al", 0.7109, 0.2671, 0.3039], ["O", 0.2532, 0.9086, 0.1366], ["Ba", 0.5157, 0.6942, 0.9286], ["O", 0.5828, 0.7628, 0.4143], ["Al", 0.8739, 0.8702, 0.5058], ["O", 0.174, 0.7225, 0.3372], ["Ba", 0.0138, 0.1753, 0.0246], ["Al", 0.1436, 0.9565, 0.0642], ["Ba", 0.369, 0.7835, 0.3456], ["Al", 0.575, 0.47, 0.3539], ["Al", 0.8831, 0.3584, 0.1406], ["Al", 0.172, 0.601, 0.2732], ["O", 0.5598, 0.9927, 0.4425], ["O", 0.2615, 0.2308, 0.1403], ["O", 0.9146, 0.7485, 0.4484], ["Ba", 0.2304, 0.707, 0.0355], ["Al", 0.1983, 0.5747, 0.7938], ["O", 0.9003, 0.4771, 0.5005], ["O", 0.4586, 0.886, 0.8709], ["Ba", 0.5863, 0.6202, 0.5586], ["O", 0.847, 0.8113, 0.1745], ["O", 0.0488, 0.0147, 0.1521], ["O", 0.0124, 0.3242, 0.1678], ["O", 0.911, 0.9791, 0.4226], ["Al", 0.6033, 0.8709, 0.4963], ["Ba", 0.6609, 0.7424, 0.2365], ["O", 0.2175, 0.921, 0.6802], ["O", 0.6174, 0.9428, 0.2206], ["O", 0.1333, 0.5433, 0.9157], ["Ba", 0.3564, 0.767, 0.6986], ["O", 0.455, 0.7186, 0.1219], ["O", 0.6985, 0.5148, 0.4088], ["Ba", 0.8569, 0.8794, 0.9951], ["Ba", 0.4534, 0.9425, 0.0816], ["O", 0.7928, 0.2999, 0.4107], ["O", 0.7033, 0.39, 0.5994], ["O", 0.0842, 0.6145, 0.164], ["O", 0.6956, 0.7921, 0.8987]]}, "structure_after_r2scan": {"lattice_angstrom": [[12.371, 0.04, 0.036], [0.04, 12.84, 0.039], [0.036, 0.039, 12.617]], "sites_fractional": [["O", 0.3711, 0.1705, 0.6871], ["Al", 0.564, 0.0345, 0.3083], ["Ba", 0.3129, 0.0233, 0.8241], ["O", 0.7124, 0.6432, 0.7292], ["O", 0.6481, 0.1107, 0.686], ["Ba", 0.3692, 0.4253, 0.8832], ["O", 0.3001, 0.5877, 0.2058], ["Al", 0.762, 0.2191, 0.0474], ["Ba", 0.3834, 0.0258, 0.5432], ["O", 0.536, 0.562, 0.2516], ["Ba", 0.9527, 0.5829, 0.0063], ["O", 0.1287, 0.6618, 0.7047], ["Ba", 0.2237, 0.0718, 0.273], ["O", 0.8536, 0.4791, 0.1664], ["O", 0.4495, 0.5139, 0.0481], ["Ba", 0.1823, 0.4075, 0.1154], ["O", 0.6326, 0.2594, 0.0188], ["O", 0.8986, 0.7065, 0.852], ["Ba", 0.6455, 0.9157, 0.7479], ["O", 0.1194, 0.2204, 0.5263], ["Ba", 0.1963, 0.2754, 0.7063], ["Ba", 0.9061, 0.5893, 0.3266], ["O", 0.0851, 0.8566, 0.9892], ["O", 0.7259, 0.5805, 0.9435], ["Ba", 0.0346, 0.8277, 0.2663], ["O", 0.2163, 0.2631, 0.9246], ["Ba", 0.5509, 0.1828, 0.847], ["O", 0.8157, 0.0954, 0.029], ["Ba", 0.0806, 0.033, 0.5471], ["Ba", 0.8249, 0.0209, 0.2345], ["Al", 0.2765, 0.1758, 0.014], ["Ba", 0.2788, 0.5127, 0.4986], ["O", 0.4094, 0.1339, 0.9907], ["O", 0.6019, 0.3566, 0.2824], ["O", 0.48, 0.4578, 0.4583], ["O", 0.7887, 0.2588, 0.1881], ["O", 0.3554, 0.6823, 0.5244], ["Ba", 0.9037, 0.6374, 0.6349], ["O", 0.6535, 0.1436, 0.3156], ["O", 0.7363, 0.8838, 0.5426], ["O", 0.2276, 0.9427, 0.4286], ["Ba", 0.6548, 0.4579, 0.0879], ["Al", 0.7735, 0.423, 0.4857], ["O", 0.4321, 0.0687, 0.272], ["Ba", 0.4771, 0.2352, 0.1652], ["Ba", 0.1392, 0.7766, 0.5308], ["Al", 0.7587, 0.6844, 0.8554], ["O", 0.3224, 0.6301, 0.8397], ["Ba", 0.5252, 0.3072, 0.5977], ["Ba", 0.0199, 0.3291, 0.3964], ["O", 0.1397, 0.4751, 0.3246], ["Al", 0.4342, 0.5933, 0.1601], ["O", 0.5365, 0.3721, 0.7847], ["O", 0.5156, 0.8627, 0.6067], ["Ba", 0.7435, 0.1019, 0.52], ["Ba", 0.7225, 0.4327, 0.7959], ["O", 0.9521, 0.8762, 0.626], ["O", 0.2421, 0.4635, 0.7123], ["O", 0.8565, 0.3184, 0.0061], ["O", 0.1992, 0.0579, 0.0018], ["Ba", 0.0556, 0.8275, 0.7914], ["Al", 0.7074, 0.2689, 0.305], ["O", 0.2427, 0.8949, 0.1525], ["Ba", 0.5153, 0.6921, 0.9262], ["O", 0.5804, 0.7679, 0.4116], ["Al", 0.8752, 0.8694, 0.5081], ["O", 0.1728, 0.6934, 0.3605], ["Ba", 0.0181, 0.1709, 0.0189], ["Al", 0.1421, 0.9504, 0.0708], ["Ba", 0.3641, 0.7828, 0.3454], ["Al", 0.572, 0.4725, 0.3522], ["Al", 0.889, 0.3523, 0.1408], ["Al", 0.1713, 0.5957, 0.2676], ["O", 0.5685, 0.994, 0.441], ["O", 0.2703, 0.2306, 0.1412], ["O", 0.9198, 0.7494, 0.4536], ["Ba", 0.2311, 0.7036, 0.0298], ["Al", 0.1976, 0.5728, 0.7897], ["O", 0.904, 0.4763, 0.4955], ["O", 0.4472, 0.8823, 0.8728], ["Ba", 0.5737, 0.6242, 0.5547], ["O", 0.8498, 0.8137, 0.1792], ["O", 0.0401, 0.0085, 0.1521], ["O", 0.0161, 0.3059, 0.1716], ["O", 0.9104, 0.9779, 0.4256], ["Al", 0.6027, 0.8716, 0.4957], ["Ba", 0.6576, 0.751, 0.2301], ["O", 0.2143, 0.9269, 0.6806], ["O", 0.6178, 0.9477, 0.2152], ["O", 0.1359, 0.5426, 0.9152], ["Ba", 0.3546, 0.773, 0.7007], ["O", 0.4583, 0.726, 0.1222], ["O", 0.6978, 0.5148, 0.4063], ["Ba", 0.8597, 0.8832, 0.0], ["Ba", 0.4459, 0.9391, 0.0811], ["O", 0.7853, 0.3002, 0.4155], ["O", 0.7047, 0.4045, 0.604], ["O", 0.0799, 0.6314, 0.1665], ["O", 0.6975, 0.798, 0.9064]]}, "run_times": ["r²SCAN and HSE06 on the channel's crystal in our DFT code (8 atoms): 8 s on 16 vCPUs (Intel Xeon).", "melt and quench of the insulator on the channel with PET-MAD, 10 runs (266 atoms): 918 to 1,415 s each on 16 vCPUs (AMD EPYC).", "r²SCAN relaxation of the stack in our DFT code, 10 runs (362 atoms): 272 to 415 s each on 16 vCPUs (AMD EPYC).", "melt, quench and vibrations of the glass with PET-MAD, on its energy's gradient, 6 runs (99 atoms): 2,522 to 2,604 s each on 4 vCPUs (AMD EPYC).", "r²SCAN relaxation of the glass in our DFT code, 6 runs (99 atoms): 141 to 354 s each on 16 vCPUs (AMD EPYC, Intel Xeon).", "levels of the glass in our DFT code, once with HSE06 and twice with dielectric-dependent PBE0, 6 runs (99 atoms): 276 to 429 s each on 16 vCPUs (AMD EPYC, Intel Xeon)."]}